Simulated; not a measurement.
{"formula": "Fe3Ni4Rh", "space_group": "Pmma", "property": "magnetic ground state among collinear orders", "method": {"name": "r²SCAN", "program": "dft", "known_error": "On metals of V to Ni other than oxides and halides in our tests, it told rightly whether a magnet has a net moment or is an antiferromagnet in 82 of 96, made strong magnets' net moments 14% too large on average, and gave moments to 13 of 22 that have no magnetic order. Its competing phases and elements may have used any of our builds. Put on one zero, their energies agreed within 0.13 meV per atom in nine of ten, but about one magnetic run in fifty ended in another state."}, "notes": ["The moments are spins alone, and a site's is that within a sphere whose radius is about 0.4 of its atom's shortest bond.", "A label such as Fe1 counts that element's sites, in the structure's order.", "Moments that are too large can reverse the polarisation's sign, as they do in iron.", "r²SCAN puts the magnetic metals Cr, Fe and Co too low in energy beside many of their compounds, so one that has been made can seem unstable, most of all where that element is among its competing phases.", "In our tests r²SCAN made most magnetic metals' net moments too large, a few by over half. A weak moment can be several times too large, and even a large one may not be real."], "caution": "Some of these results are doubtful; see the notes after them.", "values": {"magnetic_order": "ferromagnetic", "kind_of_order_is_decided_in_this_method": true, "net_moment_μB_per_formula_unit": 12.5, "magnetisation_T": 1.58, "site_moments_μB": {"Fe1": 3.06, "Fe2": 3.06, "Fe3": 3.09, "Ni1": 0.79, "Ni2": 0.81, "Rh": 0.79}, "spin_polarisation_at_fermi_level_percent": -58, "list_of_orders": [{"order": "parallel spins", "energy_meV_per_magnetic_atom": 0}, {"order": "spins opposed in half of the Fe2–Fe3 pairs at 2.53 Å, none of the Fe1–Fe2 pairs at 2.56 Å, none at 3.57 Å and none of the Fe3–Fe3 pairs at 4.40 Å", "energy_meV_per_magnetic_atom": 104}, {"order": "spins opposed in half of the Fe2–Fe3 pairs at 2.53 Å, none of the Fe1–Fe2 pairs at 2.56 Å, none at 3.57 Å and half of the Fe3–Fe3 pairs at 4.40 Å", "energy_meV_per_magnetic_atom": 111}, {"order": "spins opposed in all of the Fe2–Fe3 pairs at 2.53 Å, none of the Fe1–Fe2 pairs at 2.56 Å, none at 3.57 Å and none of the Fe3–Fe3 pairs at 4.40 Å", "energy_meV_per_magnetic_atom": 146}]}, "structure": {"cell": {"a": 8.304, "b": 5.057, "c": 4.396}, "sites": [["Fe", "2a", 0, 0, 0], ["Fe", "2e", 0.25, 0, 0.3405], ["Fe", "2f", 0.25, 0.5, 0.335], ["Ni", "4h", 0, 0.2473, 0.5], ["Ni", "4k", 0.25, 0.249, 0.8285], ["Rh", "2b", 0, 0.5, 0]], "relaxed_in": "r²SCAN", "starting_structure": "a calculated one from the Alexandria database"}, "ground_state": {"method": "r²SCAN", "program": "dft", "energy_above_hull_meV_per_atom": 62}, "notes_on_the_results": {"notes": ["By their coarse meshes of k-points, the list's energies can be several meV off.", "The polarisation is averaged over about 0.1 eV, and is negative since it favours the minority spin.", "This is the lowest state found from 27 collinear starts. The list's distances and energies, per Fe or Ni atom, are from rougher runs with fewer k-points, on the structure relaxed from parallel spins. With the two compared states relaxed and with the full k-points, the best other state lies 98 meV per Fe or Ni atom higher. The list leaves out further states, from +118 up.", "The ground state leaves out spin–orbit coupling, which is strong on Rh, and can change or remove the moments, and with them the order and any gap."]}}